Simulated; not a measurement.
{"material": "amorphous Zr₆₇Ti₃₃ oxide", "family": "amorphous high-κ oxides", "design": {"base": "Zr", "second": "Ti", "second_percent": 33, "third": null, "third_percent": 0, "fourth": null, "fourth_percent": 0, "nitrogen": 0}, "nominal_atomic_percent": {"O": 66.67, "Ti": 11.0, "Zr": 22.33}, "method": "One cell of this glass, which learned potentials quenched from the melt and DFT then relaxed. One cell's values scatter about the glass's. Springs kept the hot anions from pairing. So fast a quench leaves more disorder than a real glass has, and the composition may really crystallise or unmix. VASP then calculated the cells in r²SCAN+rVV10 at one k-point, without spin. A cell counts as relaxed if no force is over 0.15 eV/Å. A learned potential proposes how the ions follow a strain or a field, and directions in which it slides are pinned. That can leave one cell's modulus a fifth too high. The moduli are Voigt's averages, an upper bound. Neighbours are counted within 1.32 times the cation's usual distance to its three nearest anions, and their means are over the cations. The mean bond length averages each kind of bond's median. The formation energy is from the elements' crystals and molecules, whose runs had their own cutoff and k-meshes, with no correction. The electrons' responses are plain r²SCAN's. The spectrum is of independent electrons on a finer mesh, with the empty bands raised by HSE06's shift. Tauc's line is fitted where α is 30,000 to 200,000 per cm, and no gap is given where it ends well below the cells' lowest transitions. The index is at 633 nm, from ε∞ in a finite field, with that spectrum's dispersion.", "check_against_measurements": {"summary": "Against measurements on dense films and bulk glasses of oxides and oxynitrides, this method's mean error, and its root-mean-square error in a change, were: density 1% low and 5% (45 cases); Young's modulus 18% low and 21% (29 cases); index 1% high and 3% (34 cases); dielectric constant κ 3% low and 37% (76 cases); Tauc gap 13% low and 23% (31 cases, and 1 with no value). Over amorphous materials of all sorts, they were 1% high and 2% for 50 bond lengths, and 1% high and 13% for 53 coordination numbers. No formation energy or thermal conductivity was compared.", "properties": {"density": {"bar": "met", "least_change_taken_as_resolved": "12%"}, "Young's modulus": {"bar": "missed, with an error in a change of 21% (23% among films), against a bar of 11% and 64% for predicting no change", "least_change_taken_as_resolved": "26%"}, "refractive index": {"bar": "missed, with an error in a change of 4.1% among films, against a bar of 3.5% and 19% for predicting no change", "least_change_taken_as_resolved": "7%"}, "dielectric constant κ": {"bar": "missed, with an error in a change of 37% (45% among films), against a bar of 15% and 90% for predicting no change", "least_change_taken_as_resolved": "57%"}, "Tauc gap": {"bar": "missed, with an error in a change of 23%, against a bar of 9% and 39% for predicting no change", "least_change_taken_as_resolved": "26%"}, "mean bond length": {"bar": "missed, with an error in a change of 2.7% among films, against a bar of 2% and 22% for predicting no change", "least_change_taken_as_resolved": "4%"}, "mean coordination number": {"bar": "missed, with an error in a change of 13% (15% among films), against a bar of 10% and 69% for predicting no change", "least_change_taken_as_resolved": "17%"}}}, "known_limit": "In the comparison with measurements, five of nine films with much La or Zr had a calculated κ of 1.6 to 1.8 times the measured one, though two of LaLuO₃ had a third too little. So a rise in κ that comes from adding either may not be real.", "atoms_in_the_cell": {"O": 68, "Ti": 11, "Zr": 23}, "density_g_per_cm3": 5.174, "youngs_modulus_gpa": 149.136, "mean_coordination": 6.529, "mean_bond_length_angstrom": 2.087, "formation_energy_ev_per_atom": -3.552, "bulk_modulus_gpa": 122.6, "shear_modulus_gpa": 57.481, "failures": [], "structure_from_the_learned_potential": {"cubic_cell_side_angstrom": 10.612, "positions_angstrom": {"O": [[8.298, 6.845, 1.743], [6.992, 10.285, 2.599], [8.177, 10.556, 0.259], [9.706, 3.743, 8.691], [9.594, 4.502, 1.56], [6.483, 2.081, 0.646], [2.591, 2.339, 0.98], [9.7, 6.508, 8.371], [3.865, 7.032, 5.862], [9.803, 9.674, 4.724], [5.829, 0.865, 8.321], [5.968, 4.703, 1.781], [7.809, 9.187, 8.172], [10.25, 2.142, 0.163], [0.458, 2.226, 6.799], [7.309, 0.268, 4.955], [3.9, 2.337, 3.353], [4.864, 4.109, 5.755], [6.912, 7.017, 10.005], [6.417, 2.792, 3.543], [8.05, 4.677, 3.492], [6.459, 4.365, 8.219], [0.326, 5.237, 4.042], [9.72, 0.084, 7.321], [2.003, 1.645, 4.956], [2.869, 8.69, 0.544], [9.312, 7.27, 4.145], [0.239, 8.342, 6.889], [4.231, 6.119, 0.69], [2.27, 4.879, 1.642], [5.797, 9.517, 6.669], [2.24, 6.409, 9.068], [2.318, 4.051, 5.232], [5.545, 8.258, 1.655], [5.995, 6.72, 4.016], [1.661, 0.926, 8.924], [4.896, 6.249, 8.507], [1.283, 8.7, 9.163], [9.361, 9.636, 2.262], [7.133, 4.937, 5.803], [3.514, 2.201, 7.429], [4.46, 3.634, 10.319], [4.102, 0.124, 2.159], [9.938, 1.485, 4.588], [1.058, 10.588, 1.355], [10.356, 10.455, 9.842], [9.951, 4.673, 6.299], [8.835, 1.627, 2.267], [7.696, 4.52, 10.545], [7.951, 2.245, 6.389], [8.183, 1.533, 8.853], [1.258, 7.552, 4.686], [1.6, 3.506, 9.412], [4.922, 9.344, 4.265], [1.574, 10.123, 3.863], [9.17, 8.153, 10.428], [3.644, 0.293, 10.093], [4.692, 1.093, 5.517], [4.251, 5.016, 3.501], [6.016, 9.66, 10.289], [3.196, 7.202, 2.883], [1.537, 6.052, 6.674], [0.569, 7.216, 1.81], [0.408, 5.511, 10.442], [4.031, 8.791, 8.319], [0.885, 2.751, 2.837], [2.378, 9.894, 6.649], [6.45, 7.114, 6.743]], "Ti": [[9.347, 5.836, 2.977], [1.71, 10.144, 10.185], [5.401, 8.013, 5.276], [9.785, 0.53, 0.989], [8.705, 0.262, 3.754], [4.844, 6.711, 2.429], [6.2, 4.523, 4.202], [3.594, 2.664, 5.614], [6.857, 0.907, 9.969], [4.408, 9.629, 0.768], [5.585, 5.428, 6.969]], "Zr": [[8.232, 3.869, 7.258], [7.715, 3.369, 1.755], [10.298, 6.686, 5.796], [0.418, 3.229, 4.909], [7.551, 8.798, 1.162], [2.546, 5.98, 4.526], [9.01, 6.12, 10.509], [3.194, 2.276, 9.512], [4.004, 3.783, 1.81], [0.378, 8.671, 3.18], [2.223, 1.167, 2.852], [0.7, 5.08, 8.371], [0.78, 3.641, 0.921], [0.614, 0.162, 5.771], [5.994, 8.156, 8.486], [2.319, 7.875, 7.513], [5.811, 5.218, 10.126], [5.554, 0.632, 3.654], [10.34, 1.72, 8.641], [2.145, 6.686, 0.549], [9.77, 8.847, 8.606], [4.174, 0.054, 7.259], [7.508, 0.366, 7.026]]}}, "structure_relaxed_by_dft": {"cubic_cell_side_angstrom": 10.601, "positions_angstrom": {"O": [[8.293, 6.832, 1.744], [6.993, 10.238, 2.614], [8.151, 10.547, 0.269], [9.697, 3.753, 8.712], [9.591, 4.505, 1.55], [6.441, 2.059, 0.668], [2.607, 2.329, 0.989], [9.689, 6.499, 8.337], [3.865, 7.05, 5.842], [9.783, 9.638, 4.719], [5.822, 0.864, 8.309], [5.953, 4.723, 1.76], [7.799, 9.176, 8.169], [10.225, 2.14, 0.171], [0.448, 2.225, 6.801], [7.306, 0.311, 4.955], [3.875, 2.356, 3.391], [4.846, 4.125, 5.747], [6.902, 7.019, 10.012], [6.392, 2.81, 3.494], [8.045, 4.671, 3.472], [6.446, 4.374, 8.217], [0.339, 5.24, 4.048], [9.712, 0.078, 7.322], [1.995, 1.637, 4.965], [2.868, 8.687, 0.55], [9.294, 7.251, 4.145], [0.254, 8.344, 6.873], [4.221, 6.147, 0.677], [2.28, 4.869, 1.62], [5.794, 9.497, 6.657], [2.234, 6.411, 9.043], [2.309, 4.036, 5.214], [5.532, 8.257, 1.661], [5.99, 6.672, 4.008], [1.659, 0.931, 8.933], [4.877, 6.255, 8.49], [1.283, 8.688, 9.157], [9.372, 9.624, 2.241], [7.128, 4.921, 5.792], [3.511, 2.186, 7.409], [4.446, 3.652, 10.297], [4.109, 0.141, 2.168], [9.929, 1.463, 4.581], [1.073, 10.592, 1.346], [10.34, 10.434, 9.847], [9.953, 4.659, 6.302], [8.805, 1.617, 2.264], [7.683, 4.502, 10.529], [7.968, 2.255, 6.421], [8.173, 1.533, 8.868], [1.246, 7.556, 4.686], [1.603, 3.494, 9.397], [4.956, 9.325, 4.244], [1.575, 10.11, 3.859], [9.168, 8.131, 10.412], [3.649, 0.289, 10.081], [4.69, 1.078, 5.496], [4.223, 5.024, 3.482], [6.003, 9.635, 10.271], [3.157, 7.198, 2.862], [1.551, 6.042, 6.644], [0.546, 7.182, 1.814], [0.419, 5.501, 10.421], [4.024, 8.792, 8.312], [0.872, 2.742, 2.838], [2.372, 9.892, 6.646], [6.459, 7.097, 6.743]], "Ti": [[9.355, 5.834, 2.963], [1.712, 10.127, 10.176], [5.419, 8.006, 5.264], [9.772, 0.514, 0.982], [8.707, 0.255, 3.757], [4.81, 6.713, 2.413], [6.205, 4.561, 4.199], [3.585, 2.654, 5.578], [6.834, 0.904, 9.962], [4.41, 9.628, 0.779], [5.576, 5.428, 6.963]], "Zr": [[8.233, 3.888, 7.285], [7.707, 3.36, 1.751], [10.278, 6.678, 5.8], [0.408, 3.222, 4.92], [7.544, 8.772, 1.153], [2.519, 5.972, 4.524], [9.005, 6.096, 10.491], [3.208, 2.266, 9.5], [4.015, 3.771, 1.818], [0.382, 8.655, 3.177], [2.219, 1.17, 2.856], [0.718, 5.067, 8.352], [0.788, 3.631, 0.918], [0.616, 0.139, 5.777], [5.981, 8.152, 8.486], [2.329, 7.861, 7.492], [5.796, 5.221, 10.119], [5.576, 0.663, 3.644], [10.329, 1.722, 8.643], [2.131, 6.685, 0.55], [9.765, 8.826, 8.596], [4.171, 0.056, 7.241], [7.51, 0.368, 7.025]]}}, "run_times": ["melt and quench on the learned potential PET-MAD-S 1.6 (with VASP's single points, to correct its pressure), 6 runs (99 to 102 atoms): 5,709 to 6,135 s each on 4 vCPUs (Intel Xeon).", "r²SCAN+rVV10 relaxation in VASP, 6 runs (99 to 102 atoms): 321 to 2,216 s each on 16 vCPUs (AMD EPYC, Intel Xeon).", "r²SCAN response to a field in VASP, 4 runs (99 to 102 atoms): 1,593 to 2,811 s each on 16 vCPUs (AMD EPYC).", "r²SCAN+rVV10 force constants in VASP, 4 runs (99 to 102 atoms): 586 to 987 s each on 16 vCPUs (AMD EPYC, Intel Xeon).", "r²SCAN+rVV10 elastic constants in VASP, 6 runs (99 to 102 atoms): 744 to 1,284 s each on 16 vCPUs (AMD EPYC, Intel Xeon).", "HSE06 levels in VASP, 4 runs (99 to 102 atoms): 198 to 306 s each on 16 vCPUs (AMD EPYC).", "r²SCAN optical spectrum in VASP, 4 runs (99 to 102 atoms): 646 to 1,242 s each on 16 vCPUs (AMD EPYC)."]}